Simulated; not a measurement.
{"formula": "BiSc3Te2", "space_group": "I4/mmm", "property": "electron–phonon coupling and superconductivity", "method": {"name": "Harmonic phonons and their coupling to the electrons by linear response in r²SCAN, without spin–orbit coupling, and then the isotropic Eliashberg equations, with an assumed μ* of 0.13, the conventional value (arXiv:cond-mat/9604124), which we take at the phonons' root mean square energy", "program": "dft", "known_error": "In our tests on 39 superconductors it gave 0.3 to 5.5 times the measured transition temperature, and typically 1.3 times, on 20 its λ was typically 1.5 times the value inferred from experiment, and a few metals that hardly superconduct, or don't, got transitions of up to 12 K."}, "notes": ["The mesh of phonons stands for a supercell 17 Å wide. The electrons' smearing of 0.4 eV, with which the phonons were calculated, can hide a weak charge-density wave. For the sums over the Fermi surface, the phonons and their coupling were interpolated onto a much denser mesh.", "Spin fluctuations are left out, and if they are strong here they would lower the transition, or remove it. Spin–orbit coupling is left out, which may matter with Bi.", "Our own script gets the gap at 0 K, which is Δ and not 2Δ, from the isotropic transition by Mitrović's fit, the coherence length from that gap, and the penetration depth from λ and the plasma energy, as means over directions for a crystal without defects."], "caution": "Some of these results are doubtful; see the notes after them.", "structure": {"cell": {"a": 4.175, "c": 17.689}, "sites": [["Bi", "2a", 0, 0, 0], ["Sc", "2b", 0, 0, 0.5], ["Sc", "4e", 0, 0, 0.1669], ["Te", "4e", 0, 0, 0.3329]], "relaxed_in": "r²SCAN+rVV10", "starting_structure": "a calculated one from the Alexandria database"}, "values": {"electron_phonon_coupling_lambda": 0.56, "lambda_by_the_element_that_moves": {"Bi": 0.08, "Sc": 0.28, "Te": 0.21}, "three_lowest_branches_share_of_lambda_percent": 28, "most_strongly_coupled_share_of_the_zone_that_gives_half_of_lambda_percent": 34, "superconducting_temperature_K": 1.5, "superconducting_temperature_at_other_mu_star_K": {"0.10": 2.4, "0.16": 0.9}, "superconducting_temperature_anisotropic_K": 4.1, "superconducting_temperature_by_mcmillans_formula_K": 1.7, "superconducting_temperature_by_allen_and_dynes_formula_K": 1.8, "superconducting_gap_meV": 0.23, "gap_spread_percent": 230, "london_penetration_depth_nm": 57, "coherence_length_nm": 310, "sommerfeld_coefficient_with_phonon_enhancement_mJ_per_K2_per_mol_of_formula_units": 14, "states_of_both_spins_at_fermi_level_per_eV_per_atom": 0.64, "plasma_energy_eV": 4.3, "root_mean_square_fermi_speed_1e6_m_per_s": 0.54, "coupling_weighted_logarithmic_mean_phonon_energy_meV": 12, "coupling_weighted_root_mean_square_phonon_energy_meV": 14, "lambda_times_mean_square_phonon_energy_meV2": 110, "phonon_energy_below_which_half_of_lambda_lies_meV": 12, "highest_phonon_energy_meV": 26}, "ground_state": {"method": "r²SCAN+rVV10", "program": "dft", "energy_above_hull_meV_per_atom": 52, "magnetic_order": "none"}, "notes_on_the_results": {"notes": ["The values aren't for the structure given, but for the one to which it relaxes again in r²SCAN without dispersion forces, where its volume is 1.3% larger.", "The anisotropic transition temperature is from equations that let the gap vary over the Fermi surface, and follow the density of states away from the Fermi level. At a quarter of that temperature, the middle 90% of the states at the Fermi level have gaps of 0.10 to 0.74 meV, a spread of 233% of their mean. Those gaps fall into two groups, with about 75% of the states near 0.16 and the rest near 0.68 meV.", "The isotropic gap and coherence length may be far off in a crystal with two groups of gaps.", "With an eighth of the points on the mesh for the Fermi surface, λ comes out 2% lower, and the transition 0.1 K lower. The full mesh's density of states is within 3% of the converged one. There were 2 runs, in which the phonons' mesh, the k-points and the Fermi surface's mesh stood for supercells of the following widths. At 13, 38 and 101 Å, the softest phonons depended much on their interpolation, and λ was 0.56. The run at 17, 35 and 104 Å gave this result. The phonons were calculated directly at none of the wavevectors that would double the primitive cell, so an instability there could be missed.", "A run warned that the anisotropic equations gave gaps of both signs. An assumed μ* can then stand for too little repulsion, so their transition temperature may be too high."]}, "run_times": {"this_property": ["r²SCAN single point, 2 runs (6 atoms): 6 s (64 k-points) and 16 s (576 k-points) on 4 vCPUs (Intel Xeon).", "r²SCAN relaxation (6 atoms, 243 k-points, 5 steps): 17 s on 4 vCPUs (Intel Xeon).", "r²SCAN DFPT electron–phonon coupling with its ground state, Boltzmann resistivity and Eliashberg equations (6 atoms, 243 k-points, 9-point q-mesh, 4,608-point fine k- and q-mesh): 50 min on 16 vCPUs (Intel Xeon).", "r²SCAN DFPT electron–phonon coupling with its ground state, Boltzmann resistivity and Eliashberg equations (6 atoms, 200 k-points, 25-point q-mesh, 5,400-point fine k- and q-mesh): 11 min on 60 vCPUs (Intel Xeon).", "Together these used 24 vCPU-hours."]}}